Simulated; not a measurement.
{"reaction": "Ti(OMe)4(AsH3) → Ti(OMe)4 + AsH3", "what": "Loss of AsH3 from (arsine)tetramethoxotitanium as a neutral molecule, in the gas", "ligands": {"OMe": "methoxo", "AsH3": "arsine"}, "about": "Each species is calculated as one uncharged molecule in vacuum, in its lowest form found, whatever its form in a real solid, liquid or vapour. Molecules are chosen to fill series, and some have never been made.", "series": ["Loss of AsH3 from M(OMe)4(AsH3) as a neutral molecule, in the gas", "Loss of L from Ti(OMe)4L as a neutral molecule, in the gas", "Loss of AsH3 from Ti(AsH3)Z4 as a neutral molecule, in the gas"], "method": {"program": "The DFT code, in Gaussian basis sets, with all electrons and scalar relativity (X2C).", "structures": "Shapes, conformers and spins were searched with the learned potential OrbMol-v2. The lowest few of each spin were then relaxed in PBE0-D3(BJ), which also gave the harmonic vibrations. That used x2c-TZVPPall on C and H, and the energies' basis on other atoms.", "energies": "Single points on those structures, each with a search for lower electronic states, in x2c-TZVPPall (quadruple zeta from K on) with added diffuse functions, and with no counterpoise correction. Open shells are unrestricted, and so is a singlet where that lowers it. Each species has the spin that is lowest in ωB97M-V, which is the main method. ωB97M(2) is a double hybrid.", "CCSD(T)": "On restricted Hartree–Fock orbitals, in x2c-TZVPPall, plus MP2's change on going to x2c-QZVPPall with added diffuse functions. Hf to Hg instead have cc-pwCVTZ-PP and cc-pwCVQZ-PP, with core potentials. The valence is correlated, with any shells just under it, and the rest is frozen. It isn't extrapolated to a complete basis.", "thermal_terms": "An ideal gas at 1 bar, of rigid rotors with PBE0-D3(BJ)'s unscaled harmonic vibrations. The entropy of modes under about 100 cm⁻¹ is damped by Grimme's formula. Only one conformer counts, so entropies and free energies of floppy molecules are rough. All the methods share these terms, and the spin–orbit shift.", "charges_and_bond_orders": "Intrinsic charges and spin populations come from the DFT code's own form of intrinsic atomic orbitals, and bond orders are Wiberg–Mayer indices in similar orbitals.", "spin_orbit_coupling": "Only degenerate radicals' first-order lowering is counted, from their PBE0 orbitals, or for a free atom from the DFT code's built-in PBE atom."}, "check_against_measurements": "This reaction counts as unchecked, as the check had too few cases like it. On 25 measured binding enthalpies of neutral ligands (mostly CO on transition metals, and amines and ethers on group 13), ωB97M-V is off by a mean of 13 kJ/mol (12%), and misses the marks that were set beforehand.", "check_of_the_search": "Of 139 random reactions that were searched again, with 2.5 times the effort and other random starts, 0 of 263 species and 2 of 32 saddles came out over 4 kJ/mol lower. The largest fall in a barrier was 41 kJ/mol (13%). The reaction enthalpies moved by a mean of 0.1 kJ/mol (0.04%). That leaves out 1 whose repeat hadn't ended.", "products_less_reactants": {"enthalpy_at_298_K_kJ_per_mol": {"ωB97M-V": 11.0, "PBE0-D3(BJ)": 11.6, "r²SCAN-D4": 9.7, "ωB97M(2)": 10.3, "CCSD(T)": 12.5}, "agreement": "The 5 values agree on its sign. They span 3 kJ/mol, or 26% of ωB97M-V's.", "its_parts_kJ_per_mol": {"ωB97M-V electronic energy": 16.2, "spin–orbit shift": 0.0, "PBE0-D3(BJ) zero-point energy": -2.9, "heating to 298 K": -2.2}, "PBE0-D3(BJ)_entropy_at_298_K_J_per_mol_K": 113, "ωB97M-V_Gibbs_energy_at_1_bar_kJ_per_mol": {"298 K": -23, "500 K": -49, "700 K": -75}, "D3(BJ)_dispersion's_part_of_PBE0's_value_kJ_per_mol": 13.8}, "the_broken_bond_in_PBE0-D3(BJ)": {"ligand": "AsH3", "binds": "not bonded to the centre", "distances_Å": {"Ti–As": 3.836}, "bond_order": 0.02, "ligand's_intrinsic_charge_e": 0.0, "ligand's_Bader_charge_e": 0.01, "electronic_energy_to_part_the_unrelaxed_fragments_kJ_per_mol": 17, "their_relaxation_afterwards_kJ_per_mol": {"the rest": 0, "the ligand": 0}}, "ceilings_on_the_rate": {"method": "A rough ceiling, as no path was searched: the equilibrium constant, times the rate at which the two products would rejoin if every collision of hard spheres 5 Å across did so, and at most kT/h. A barrier to rejoining, a change of spin or the need to line up makes the real rate lower, perhaps by powers of ten. It's the forward rate alone, in the high-pressure limit, so a small molecule at a reactor's pressure can be far slower, and a surface far faster. The rates aren't checked against measurements, and an error of 10 kJ/mol changes one 8-fold at 300 °C. The methods share their entropies, whose error can be tenfold too, and isn't in the spread.", "200 °C": "In every method it's at the cap that kT/h sets, 10^13.0 per s, so the energies don't limit it.", "300 °C": "In every method it's at the cap that kT/h sets, 10^13.1 per s, so the energies don't limit it.", "400 °C": "In every method it's at the cap that kT/h sets, 10^13.1 per s, so the energies don't limit it."}, "species": [{"species": "Ti(OMe)4(AsH3)", "name": "(arsine)tetramethoxotitanium", "formula": "C4H15AsO4Ti", "spin": "singlet", "starts_relaxed": {"by the learned potential": 48, "by DFT, until clearly higher": 5}, "in_PBE0-D3(BJ)": {"bonds_to_the_centre": [{"ligand": "OMe", "count": 4, "distances_Å": {"Ti–O": 1.792}, "bond_order": 0.97, "relaxed_force_constant_N_per_m": 349, "ligand's_intrinsic_charge_e": -0.37}, {"ligand": "AsH3", "count": 1, "binds": "not bonded to the centre", "distances_Å": {"Ti–As": 3.836}, "bond_order": 0.02, "ligand's_intrinsic_charge_e": 0.0}], "angles_degrees": {"O–Ti–O": [108, 109, 110]}, "centre's_charge_e": {"intrinsic": 1.5, "Bader": 2.32}, "dipole_moment_D": 0.55, "highest_filled_level_eV": -7.62, "orbital_gap_eV": 6.96, "zero_point_energy_kJ_per_mol": 496.9, "entropy_at_298_K_J_per_mol_K": 632, "strongest_harmonic_infrared_bands_[cm⁻¹,km/mol]": [[636, 380], [1166, 584], [1192, 1115], [3006, 372], [3077, 237]], "atoms_Å": "Ti 0.000 0.000 0.000; C -1.014 2.500 -1.365; O -0.356 1.285 -1.197; H -1.536 2.802 -0.450; H -0.298 3.284 -1.630; H -1.749 2.422 -2.172; C 2.764 -1.214 0.172; O 1.767 -0.243 0.146; H 2.393 -2.175 -0.201; H 3.126 -1.362 1.195; H 3.607 -0.901 -0.452; C -1.643 -2.203 -1.363; O -0.748 -1.543 -0.529; H -1.196 -3.130 -1.734; H -1.915 -1.582 -2.224; H -2.557 -2.459 -0.817; C -0.485 0.653 2.944; O -0.682 0.505 1.575; H -1.101 -0.065 3.496; H -0.770 1.661 3.257; H 0.563 0.488 3.214; As -0.119 -3.129 2.216; H -0.301 -4.164 1.123; H -0.303 -4.169 3.312; H -1.592 -2.777 2.219"}}, {"species": "Ti(OMe)4", "name": "tetramethoxotitanium", "formula": "C4H12O4Ti", "spin": "singlet", "starts_relaxed": {"by the learned potential": 32, "by DFT, until clearly higher": 2}, "in_PBE0-D3(BJ)": {"bonds_to_the_centre": [{"ligand": "OMe", "count": 4, "distances_Å": {"Ti–O": 1.792}, "bond_order": 0.96, "relaxed_force_constant_N_per_m": 346, "ligand's_intrinsic_charge_e": -0.38}], "angles_degrees": {"O–Ti–O": [109, 110]}, "centre's_charge_e": {"intrinsic": 1.51, "Bader": 2.32}, "dipole_moment_D": 0.08, "highest_filled_level_eV": -7.65, "orbital_gap_eV": 7.07, "zero_point_energy_kJ_per_mol": 436.7, "entropy_at_298_K_J_per_mol_K": 522, "strongest_harmonic_infrared_bands_[cm⁻¹,km/mol]": [[644, 595], [1167, 660], [1192, 1171], [3005, 403], [3076, 275]], "atoms_Å": "Ti 0.000 0.000 0.000; C -1.435 -0.094 2.677; O -1.194 -0.239 1.314; H -0.596 0.398 3.181; H -2.335 0.509 2.838; H -1.592 -1.073 3.140; C 0.354 -2.254 -2.008; O 0.362 -1.560 -0.803; H 1.362 -2.606 -2.247; H 0.006 -1.621 -2.831; H -0.305 -3.126 -1.939; C -1.805 1.880 -1.556; O -0.682 1.138 -1.204; H -2.161 1.580 -2.547; H -1.558 2.946 -1.591; H -2.620 1.736 -0.839; C 2.861 0.397 0.924; O 1.514 0.661 0.696; H 3.149 -0.582 0.526; H 3.071 0.407 1.998; H 3.481 1.162 0.447"}}, {"species": "AsH3", "name": "arsine", "formula": "H3As", "smiles": "[AsH3]", "spin": "singlet"}], "notes_on_the_results": {"remarks": ["In the lowest form found, AsH3 is only loosely held, over 1.3 times the sum of the covalent radii from the centre."]}, "run_times": ["search over shapes, conformers and spins, with the learned potential OrbMol-v2, 3 runs (4 to 25 atoms): 18 to 505 s each on 4 vCPUs (AMD EPYC).", "PBE0-D3(BJ) relaxations and vibrations, in the DFT code (25 atoms): 1,028 s on 16 vCPUs (AMD EPYC).", "single points in four functionals, with PBE0's charges and bond orders, in the DFT code (25 atoms): 142 s on 16 vCPUs (AMD EPYC).", "PBE0-D3(BJ) relaxations and vibrations, in the DFT code (21 atoms): 201 s on 8 vCPUs (AMD EPYC).", "single points in four functionals, with PBE0's charges and bond orders, in the DFT code (21 atoms): 91 s on 8 vCPUs (AMD EPYC).", "PBE0-D3(BJ) relaxations and vibrations, in the DFT code (4 atoms): 25 s on 4 vCPUs (AMD EPYC).", "single points in four functionals, with PBE0's charges and bond orders, in the DFT code (4 atoms): 11 s on 4 vCPUs (AMD EPYC).", "CCSD(T) in a triple-zeta basis, and MP2 in a quadruple-zeta one, in the DFT code (25 atoms): 51 s on one H200.", "CCSD(T) in a triple-zeta basis, and MP2 in a quadruple-zeta one, in the DFT code (21 atoms): 356 s on 32 vCPUs (AMD EPYC).", "CCSD(T) in a triple-zeta basis, and MP2 in a quadruple-zeta one, in the DFT code (4 atoms): 5 s on 4 vCPUs (AMD EPYC).", "PBE0-D3(BJ) single points of the two unrelaxed fragments, in the DFT code (21 atoms): 17 s on 8 vCPUs (AMD EPYC)."]}